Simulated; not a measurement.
{"formula": "KSnIO6", "space_group": "P312", "property": "spin–orbit splittings at the band edges", "method": {"name": "r²SCAN with spin–orbit coupling", "program": "dft", "known_error": "In our tests on 11 semiconductors with no atom heavier than tellurium, r²SCAN's split-off energies were typically 5% under the measured ones (in Carrier and Wei, arXiv:cond-mat/0403409), while its gaps are usually too narrow, and its spin splittings have had only one test against measurement (Sakano et al., arXiv:1205.3005)."}, "notes": ["The bands, and so the gap, were made self-consistent with spin–orbit coupling, with no atom moved.", "Coordinates of k are in the reciprocal axes of the conventional cell.", "The remaining notes are on the crystal's structure and ground state.", "The gap in r²SCAN is typically 20 to 30% too narrow, by our tests."], "values": {"r²SCAN_gap_without_the_coupling_eV": 3.1, "r²SCAN_gap_with_the_coupling_eV": 3.1, "valence_top_at": "near k = (0.67, −0.33, 0.25)", "conduction_bottom_at": "Γ", "valence_spin_splitting_meV": 7, "conduction_spin_splitting_meV": 0, "conduction_spin_splitting_coefficient_α_eV_Å": "under 0.05"}, "structure": {"cell": {"a": 5.297, "c": 5.941}, "sites": [["K", "1a", 0, 0, 0], ["Sn", "1d", "1/3", "2/3", 0.5], ["I", "1f", "2/3", "1/3", 0.5], ["O", "6l", 0.3924, 0.0254, 0.6834]], "relaxed_in": "r²SCAN", "starting_structure": "a calculated one, made by putting other elements into a structure from the Materials Project or the Crystallography Open Database and relaxing it with the learned potential PET-OMat"}, "ground_state": {"method": "r²SCAN", "program": "dft", "energy_above_hull_meV_per_atom": 28, "magnetic_order": "none"}, "notes_on_the_results": {"notes": ["Without the coupling, neither edge is a threefold level that lies clear of the other bands, so no split-off energy is given.", "Spins at the valence edge: the band's two branches lie 7.5 meV apart. The edge is a valley away from the k-points at which time reversal makes them meet, so it has no linear coefficient.", "Spins at the conduction edge: the band's two branches lie within 1 meV of each other. Near Γ they have no splitting that is linear in k, or one with a coefficient under 0.05 eV Å."]}, "run_times": {"this_property": ["r²SCAN+SOC single point with band energies (9 atoms, 81 k-points, with a search for the band edges over many further k-points): 22 s on 16 vCPUs (Intel Xeon)."]}}